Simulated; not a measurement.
{"formula": "Zr5GaSn3", "space_group": "P6_3/mcm", "property": "phonon spectrum", "method": {"name": "harmonic phonons by finite displacements in r²SCAN", "program": "The DFT code for the forces and phonopy 4.13 for the interpolation, with our own scripts for the force constants and sums", "known_error": "In our tests on crystals that r²SCAN makes metals without moments, the entropy at 298 K was typically 2% from the measured one and at worst 13% too low (13 crystals), the highest optical frequency at Γ, without any longitudinal shift, typically 4% and at worst 14% (14), and the zone's boundary wasn't tested."}, "notes": ["The force constants are from frozen waves at 4 distinct wavevectors, on a superlattice that is at least 11 Å across.", "The electrons are smeared by 0.15 eV, which weakens any anomaly that comes from the Fermi surface.", "The sums over the modes are given whether or not the crystal survives to each temperature, and leave out anharmonicity, thermal expansion and the electrons' part.", "The k-points can move a metal's low modes far: in our tests a denser mesh raised one by half in one metal, and made a large imaginary one real in another.", "An instability that the Fermi surface causes between the calculated wavevectors could be missed, as could a weak one to a uniform strain.", "The Debye temperature is that of a Debye spectrum with the same mean frequency, and can lie far from the usual one, which rests on the sound waves.", "The dispersion's lines are in the reciprocal axes of the conventional cell, and run from Γ up to the wave that doubles the primitive cell. A point with * is interpolated, which is least sure for the lowest branches, and can make a real mode imaginary.", "The values leave out spin–orbit coupling."], "structure": {"cell": {"a": 8.697, "c": 5.892}, "sites": [["Zr", "4d", "1/3", "2/3", 0], ["Zr", "6g", 0.2647, 0, 0.25], ["Ga", "2b", 0, 0, 0], ["Sn", "6g", 0.6111, 0, 0.25]], "relaxed_in": "r²SCAN", "starting_structure": "a measured one from the Crystallography Open Database"}, "values": {"has_imaginary_modes": false, "highest_frequency_cm-1": 248, "optical_frequencies_at_gamma_cm-1": [72, 78, 78, 79, 79, 94, 94, 101, 101, 106, 108, 122, 127, 127, 128, 129, 129, 132, 135, 136, 136, 149, 153, 156, 156, 161, 168, 168, 171, 171, 177, 177, 179, 180, 180, 182, 182, 190, 192, 192, 199, 199, 201, 201, 211, 211, 236, 242, 244, 244, 247], "frequencies_at_zone_boundary_cm-1": {"M": [54, 61, 64, 64, 65, 80, 82, 83, 83, 88, 90, 92, 96, 106, 111, 118, 122, 126, 131, 134, 140, 142, 142, 142, 143, 147, 156, 158, 159, 163, 164, 165, 167, 167, 170, 173, 177, 178, 181, 181, 187, 192, 195, 197, 199, 202, 203, 211, 211, 238, 242, 242, 244, 248], "L": [75, 75, 77, 77, 88, 88, 91, 91, 103, 103, 106, 106, 107, 107, 113, 113, 119, 119, 128, 128, 134, 134, 142, 142, 158, 158, 161, 161, 163, 163, 164, 164, 167, 167, 175, 175, 179, 179, 179, 179, 187, 187, 191, 191, 198, 198, 200, 200, 230, 230, 233, 233, 235, 235], "A": [79, 79, 79, 79, 94, 94, 97, 97, 97, 97, 107, 107, 112, 112, 112, 112, 116, 116, 126, 126, 129, 129, 129, 129, 157, 157, 157, 157, 164, 164, 164, 164, 168, 168, 173, 173, 180, 180, 190, 190, 190, 190, 193, 193, 193, 193, 205, 205, 233, 233, 233, 233, 233, 233]}, "dispersion_cm-1": {"(ζ, 0, 0)": {"ζ = 0": [0, 0, 0, 72, 78, 78, 79, 79, 94, 94, 101, 101, 106, 108, 122, 127, 127, 128, 129, 129, 131, 135, 136, 136, 149, 153, 157, 157, 161, 167, 167, 171, 171, 177, 177, 179, 180, 180, 182, 182, 190, 192, 192, 199, 199, 201, 201, 211, 211, 236, 242, 244, 244, 247], "ζ = 1/4*": [33, 34, 58, 64, 68, 74, 80, 86, 88, 89, 99, 99, 102, 104, 115, 118, 124, 126, 132, 136, 136, 138, 141, 142, 147, 148, 156, 158, 159, 159, 165, 165, 167, 174, 177, 177, 179, 179, 183, 186, 186, 193, 195, 197, 198, 199, 202, 211, 211, 238, 240, 244, 245, 247], "ζ = 1/2": [54, 61, 64, 64, 65, 80, 82, 83, 83, 88, 90, 92, 96, 106, 111, 118, 122, 126, 131, 134, 140, 142, 142, 142, 143, 147, 156, 158, 159, 163, 164, 165, 167, 167, 170, 173, 177, 178, 181, 181, 187, 192, 195, 197, 199, 202, 203, 211, 211, 238, 242, 242, 244, 248]}, "(ζ, ζ, 0)": {"ζ = 0": [0, 0, 0, 72, 78, 78, 79, 79, 94, 94, 101, 101, 106, 108, 122, 127, 127, 128, 129, 129, 131, 135, 136, 136, 149, 153, 157, 157, 161, 167, 167, 171, 171, 177, 177, 179, 180, 180, 182, 182, 190, 192, 192, 199, 199, 201, 201, 211, 211, 236, 242, 244, 244, 247], "ζ = 1/3*": [60, 64, 64, 64, 73, 73, 78, 84, 85, 85, 86, 86, 106, 106, 111, 124, 124, 126, 130, 132, 132, 135, 141, 141, 146, 146, 157, 158, 158, 159, 162, 169, 169, 170, 171, 171, 176, 178, 178, 181, 190, 191, 191, 200, 200, 200, 202, 211, 211, 240, 240, 241, 247, 247], "ζ = 1/2": [54, 61, 64, 64, 65, 80, 82, 83, 83, 88, 90, 92, 96, 106, 111, 118, 122, 126, 131, 134, 140, 142, 142, 142, 143, 147, 156, 158, 159, 163, 164, 165, 167, 167, 170, 173, 177, 178, 181, 181, 187, 192, 195, 197, 199, 202, 203, 211, 211, 238, 242, 242, 244, 248]}, "(0, 0, ζ)": {"ζ = 0": [0, 0, 0, 72, 78, 78, 79, 79, 94, 94, 101, 101, 106, 108, 122, 127, 127, 128, 129, 129, 131, 135, 136, 136, 149, 153, 157, 157, 161, 167, 167, 171, 171, 177, 177, 179, 180, 180, 182, 182, 190, 192, 192, 199, 199, 201, 201, 211, 211, 236, 242, 244, 244, 247], "ζ = 1/4*": [45, 45, 72, 80, 83, 83, 86, 86, 95, 95, 106, 108, 112, 113, 113, 116, 122, 122, 125, 125, 128, 130, 130, 145, 147, 153, 156, 156, 161, 161, 166, 169, 169, 172, 172, 178, 182, 182, 187, 187, 189, 192, 192, 194, 196, 196, 217, 219, 221, 221, 229, 241, 241, 243], "ζ = 1/2": [79, 79, 79, 79, 94, 94, 97, 97, 97, 97, 107, 107, 112, 112, 112, 112, 116, 116, 126, 126, 129, 129, 129, 129, 157, 157, 157, 157, 164, 164, 164, 164, 168, 168, 173, 173, 180, 180, 190, 190, 190, 190, 193, 193, 193, 193, 205, 205, 233, 233, 233, 233, 233, 233]}}, "density_of_states": {"bin_width_cm-1": 20, "percent_of_modes": [0, 0, 1, 8, 11, 10, 12, 11, 17, 15, 4, 7, 4]}, "mean_frequency_cm-1": 151, "mean_frequency_by_element_cm-1": {"Zr": 157, "Ga": 179, "Sn": 132}, "debye_temperature_of_the_mean_frequency_K": 289, "widest_gap_cm-1": 0, "zero_point_energy_meV_per_atom": 28.0, "vibrational_free_energy_meV_per_atom": {"50 K": 28, "100 K": 24, "200 K": 4, "298 K": -28, "600 K": -167, "1000 K": -411}, "vibrational_entropy_J_per_K_mol_atoms": {"50 K": 3.3, "100 K": 11.9, "200 K": 25.8, "298 K": 35.1, "600 K": 52.1, "1000 K": 64.7}, "isochoric_heat_capacity_J_per_K_mol_atoms": {"50 K": 7.6, "100 K": 17.0, "200 K": 22.5, "298 K": 23.8, "600 K": 24.6, "1000 K": 24.8}, "isochoric_specific_heat_at_298_K_J_per_g_K": 0.243, "mean_on_site_force_constant_N_per_m": {"Zr": 144, "Ga": 147, "Sn": 135}, "rms_displacement_along_one_axis_at_298_K_Å": {"Zr": 0.072, "Ga": 0.077, "Sn": 0.074}, "rms_displacement_along_one_axis_at_0_K_Å": {"Zr": 0.037, "Ga": 0.04, "Sn": 0.035}, "rms_displacement_by_axis_at_298_K_Å": {"Zr": {"c": 0.072, "perpendicular to c": 0.072}, "Ga": {"c": 0.081, "perpendicular to c": 0.074}, "Sn": {"c": 0.08, "perpendicular to c": 0.07}}}, "ground_state": {"method": "r²SCAN", "program": "dft", "energy_above_hull_meV_per_atom": 0, "magnetic_order": "none"}, "notes_on_the_results": {"notes": ["The zone's boundary is listed only where a wave doubles the cell. The softest mode there has 48% of its kinetic energy on Zr, 34% on Sn and 18% on Ga, and moves the atoms mostly perpendicular to c.", "The spectrum has no gap wider than 6 cm⁻¹."]}, "run_times": {"this_property": ["r²SCAN single point, 30 runs: from 17 s (18 atoms, 360 k-points) to 3.6 min (36 atoms, 180 k-points) on 16 vCPUs, summing to 75 min.", "phonopy, phonon spectrum and thermal properties from given force constants (18 atoms): 2 s on 4 vCPUs (Intel Xeon).", "phonopy, phonon density of states from given force constants (18 atoms): 1 s on 4 vCPUs (Intel Xeon).", "phonopy, phonon dispersion from given force constants (18 atoms): 1 s on 4 vCPUs (Intel Xeon).", "Together these used 20 vCPU-hours."]}}